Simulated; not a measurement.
{"material": "amorphous La₀.₆Si₀.₄O₁.₇ on GaN", "family": "amorphous insulators on GaN and silicon carbide", "design": {"channel": "GaN", "host": "La", "guest": "Si", "share": 0.4, "nitrogen": 0}, "what": "one cell of amorphous La₀.₆Si₀.₄O₁.₇", "formula": "La22O63Si15", "method": "Quenched from the melt with the learned potential PET-MAD, which also gave the vibrations, and relaxed with its cell in r²SCAN (our DFT code). The gap with vibrations is from one snapshot, so its difference from the gap at rest is noisy. A gap is at Γ. It passes over one filled level for every 20 anions, and up to as many empty ones that are spread over fewer than ten atoms. The optical permittivity is from r²SCAN in VASP.", "check_against_measurements": {"summary": "Barriers for holes were compared with 18 photoemission values from three groups, mostly of simple oxides on GaN. A change of insulator within one group's values was 0.63 eV off, against 1.03 eV for predicting no change, but among the metal oxides alone it was hardly better than predicting no change. Barriers for electrons failed the same check (1.6 eV off, no better than no change), and oxynitrides, the interface's own dipole and the other properties are unchecked.", "properties": {"barrier for holes": {"bar": "missed, with an error in a change of 0.63 eV, where 0.5 was allowed and predicting no change gives 1.03", "least_change_taken_as_resolved": "0.65 eV"}}, "failed": {"barrier for electrons": "an error in a change of 1.63 eV, against a bar of 0.50 and 1.60 for predicting no change"}}, "known_limit": "Against 12 measured cases on GaN and SiC, ten of this method's conduction edges were within about 0.8 eV, as often high as low. MgO's was about 3 eV too low, and that of an oxide of Al and Ti 1.5 eV too high. So a change in the barrier for electrons between insulators was no better than predicting none.", "caveats": ["By our own rule, a cell is partly crystallised if its cations' strongest Bragg peak is over half a perfect crystal's. Glassy ones have 0.15 to 0.4 of it, and some lie between.", "The hybrid's gaps of these glasses can miss those of real films by about 2 eV either way. Silica's is 9.9 eV against a measured 8.9 (Afanas'ev and Stesmans, 2000), and MgO's barriers on GaN are 2.3 eV for holes and 0.1 for electrons, against a measured 1.2 and 2.8 (Supardan and colleagues, 2019)."], "quench_ps": 14.1, "partly_crystallised": false, "density_g_cm3": 4.994, "optical_permittivity_zz": 3.456, "gap_ev": {"r2scan": 4.645, "hse06": 5.848, "dielectric_dependent_pbe0": 6.971, "dielectric_dependent_pbe0_with_vibrations": 6.707}, "cations": {"La": {"anions_around": 7.045, "median_bond_angstrom": 2.519}, "Si": {"anions_around": 4.0, "median_bond_angstrom": 1.628}}, "largest_force_left_ev_angstrom": 0.026, "structure_from_learned_potential": {"lattice_angstrom": [[11.408, 0.0, 0.0], [0.0, 11.408, 0.0], [0.0, 0.0, 11.408]], "sites_fractional": [["La", 0.9104, 0.4328, 0.3038], ["O", 0.9939, 0.1283, 0.8503], ["O", 0.7382, 0.6613, 0.5896], ["Si", 0.2319, 0.2537, 0.8614], ["La", 0.4273, 0.0166, 0.7695], ["Si", 0.6308, 0.2514, 0.1965], ["Si", 0.252, 0.4294, 0.2632], ["La", 0.101, 0.0239, 0.6597], ["O", 0.6729, 0.5863, 0.0524], ["O", 0.232, 0.3388, 0.3745], ["O", 0.7337, 0.5086, 0.7677], ["La", 0.0285, 0.3844, 0.6384], ["O", 0.7036, 0.317, 0.3052], ["O", 0.5968, 0.3588, 0.1129], ["O", 0.5787, 0.3716, 0.8739], ["Si", 0.8828, 0.2105, 0.813], ["La", 0.1593, 0.6097, 0.4817], ["O", 0.4994, 0.1567, 0.9598], ["La", 0.5613, 0.7352, 0.9465], ["Si", 0.8104, 0.6092, 0.7042], ["O", 0.4161, 0.7202, 0.7427], ["O", 0.9479, 0.5694, 0.6913], ["O", 0.2494, 0.1564, 0.7599], ["O", 0.8836, 0.2114, 0.6626], ["Si", 0.5691, 0.8676, 0.2265], ["La", 0.7359, 0.8761, 0.6799], ["O", 0.8177, 0.1261, 0.4356], ["O", 0.1039, 0.9303, 0.477], ["Si", 0.9956, 0.0107, 0.9398], ["La", 0.686, 0.0144, 0.0003], ["La", 0.3055, 0.5236, 0.7914], ["O", 0.0224, 0.2386, 0.3172], ["Si", 0.2255, 0.9259, 0.0213], ["O", 0.5616, 0.2855, 0.4877], ["La", 0.7544, 0.4094, 0.9751], ["La", 0.0241, 0.7032, 0.8568], ["O", 0.4716, 0.9377, 0.3032], ["La", 0.5286, 0.6356, 0.5441], ["O", 0.7563, 0.1769, 0.8595], ["O", 0.599, 0.9125, 0.8344], ["La", 0.3487, 0.1497, 0.1274], ["O", 0.8185, 0.7244, 0.7901], ["O", 0.9715, 0.7336, 0.4639], ["O", 0.1811, 0.8002, 0.9732], ["O", 0.1401, 0.1982, 0.5228], ["Si", 0.0381, 0.8355, 0.3916], ["La", 0.8936, 0.0865, 0.2426], ["O", 0.269, 0.9104, 0.1558], ["O", 0.1487, 0.7694, 0.325], ["O", 0.8886, 0.0215, 0.0294], ["O", 0.127, 0.4739, 0.207], ["O", 0.9417, 0.8976, 0.3083], ["Si", 0.7985, 0.6599, 0.0815], ["O", 0.6335, 0.86, 0.5097], ["O", 0.7613, 0.7893, 0.039], ["Si", 0.8238, 0.1063, 0.574], ["La", 0.2269, 0.6776, 0.1285], ["O", 0.1976, 0.227, 0.9951], ["O", 0.2703, 0.9046, 0.6891], ["O", 0.2281, 0.4524, 0.6144], ["O", 0.4799, 0.4687, 0.6417], ["O", 0.8976, 0.3584, 0.1178], ["O", 0.5411, 0.8845, 0.0876], ["O", 0.5829, 0.4995, 0.39], ["O", 0.5203, 0.1794, 0.2464], ["O", 0.691, 0.0909, 0.6215], ["La", 0.7755, 0.7672, 0.3727], ["O", 0.4905, 0.2155, 0.7366], ["La", 0.359, 0.2826, 0.567], ["La", 0.0644, 0.3995, 0.014], ["O", 0.5782, 0.7311, 0.2695], ["La", 0.5845, 0.0622, 0.4334], ["O", 0.9152, 0.3439, 0.8429], ["La", 0.2916, 0.9334, 0.3819], ["O", 0.358, 0.3275, 0.8784], ["O", 0.0019, 0.9113, 0.8395], ["O", 0.8279, 0.6314, 0.2202], ["Si", 0.1471, 0.2183, 0.3806], ["O", 0.1633, 0.5669, 0.9501], ["O", 0.3132, 0.5501, 0.3119], ["Si", 0.6494, 0.3783, 0.4235], ["O", 0.6937, 0.9346, 0.2608], ["O", 0.3377, 0.3677, 0.1701], ["O", 0.7263, 0.1639, 0.1404], ["O", 0.11, 0.0126, 0.0232], ["O", 0.1497, 0.3593, 0.8152], ["O", 0.4114, 0.6402, 0.0509], ["O", 0.1907, 0.6858, 0.6979], ["La", 0.6574, 0.3385, 0.6805], ["O", 0.3369, 0.7468, 0.5286], ["O", 0.4011, 0.0767, 0.5279], ["La", 0.5105, 0.5314, 0.1919], ["O", 0.224, 0.1213, 0.3089], ["O", 0.9014, 0.5947, 0.0033], ["O", 0.3268, 0.9908, 0.9477], ["Si", 0.3034, 0.769, 0.667], ["O", 0.7626, 0.4033, 0.5038], ["O", 0.0273, 0.4671, 0.4584], ["Si", 0.4884, 0.2664, 0.872], ["O", 0.8988, 0.992, 0.6119]]}, "structure_after_r2scan": {"lattice_angstrom": [[11.62, -0.024, -0.11], [-0.024, 11.496, 0.329], [-0.11, 0.329, 11.175]], "sites_fractional": [["La", 0.8846, 0.4099, 0.3441], ["O", 0.9708, 0.1021, 0.832], ["O", 0.7396, 0.6295, 0.5588], ["Si", 0.2055, 0.289, 0.8668], ["La", 0.4301, 0.9876, 0.7704], ["Si", 0.6013, 0.2386, 0.1774], ["Si", 0.2467, 0.445, 0.2614], ["La", 0.1174, 0.0522, 0.661], ["O", 0.6856, 0.542, 0.0646], ["O", 0.2779, 0.3389, 0.3656], ["O", 0.7513, 0.478, 0.7558], ["La", 0.0337, 0.4365, 0.6766], ["O", 0.6578, 0.3157, 0.2846], ["O", 0.501, 0.3217, 0.1209], ["O", 0.5736, 0.342, 0.8799], ["Si", 0.8954, 0.218, 0.7977], ["La", 0.149, 0.6092, 0.4412], ["O", 0.4774, 0.1298, 0.9595], ["La", 0.5981, 0.724, 0.9317], ["Si", 0.788, 0.6064, 0.6975], ["O", 0.4112, 0.7405, 0.7703], ["O", 0.9286, 0.6162, 0.7191], ["O", 0.177, 0.2466, 0.735], ["O", 0.9112, 0.2429, 0.6483], ["Si", 0.5623, 0.821, 0.2465], ["La", 0.7651, 0.9146, 0.7013], ["O", 0.8853, 0.1884, 0.4126], ["O", 0.1149, 0.9604, 0.4577], ["Si", 0.9513, 0.9983, 0.9398], ["La", 0.6498, 0.0095, 0.0489], ["La", 0.3175, 0.5518, 0.8796], ["O", 0.1235, 0.2004, 0.268], ["Si", 0.1978, 0.9681, 0.9761], ["O", 0.5346, 0.2525, 0.4837], ["La", 0.7652, 0.3757, 0.967], ["La", 0.0317, 0.7022, 0.8866], ["O", 0.4615, 0.8669, 0.3303], ["La", 0.5293, 0.6234, 0.5231], ["O", 0.7626, 0.2018, 0.8274], ["O", 0.6125, 0.9227, 0.8559], ["La", 0.3365, 0.178, 0.1218], ["O", 0.7274, 0.7118, 0.7689], ["O", 0.001, 0.7549, 0.449], ["O", 0.1856, 0.8295, 0.9573], ["O", 0.2052, 0.1755, 0.5117], ["Si", 0.0576, 0.8659, 0.3724], ["La", 0.9478, 0.1192, 0.2125], ["O", 0.2866, 0.9772, 0.0879], ["O", 0.1695, 0.807, 0.3057], ["O", 0.8521, 0.0307, 0.0288], ["O", 0.1101, 0.4741, 0.269], ["O", 0.9528, 0.9204, 0.2897], ["Si", 0.8045, 0.6199, 0.0972], ["O", 0.7092, 0.8803, 0.5155], ["O", 0.7684, 0.7502, 0.0506], ["Si", 0.8608, 0.1434, 0.5491], ["La", 0.284, 0.7511, 0.1289], ["O", 0.1656, 0.2299, 0.9924], ["O", 0.2602, 0.8929, 0.6654], ["O", 0.2126, 0.4733, 0.5903], ["O", 0.4886, 0.4666, 0.6384], ["O", 0.9126, 0.3211, 0.1532], ["O", 0.5217, 0.8312, 0.1055], ["O", 0.5231, 0.4664, 0.3883], ["O", 0.5464, 0.1152, 0.2213], ["O", 0.7265, 0.1232, 0.5812], ["La", 0.8034, 0.763, 0.3795], ["O", 0.468, 0.2018, 0.7349], ["La", 0.3442, 0.3311, 0.5865], ["La", 0.0701, 0.4145, 0.063], ["O", 0.5942, 0.6894, 0.3002], ["La", 0.5969, 0.0392, 0.4305], ["O", 0.9442, 0.3294, 0.863], ["La", 0.3132, 0.927, 0.4444], ["O", 0.3478, 0.3149, 0.8841], ["O", 0.937, 0.8861, 0.8606], ["O", 0.8355, 0.599, 0.2398], ["Si", 0.2231, 0.2012, 0.37], ["O", 0.174, 0.607, 0.013], ["O", 0.3145, 0.5666, 0.2861], ["Si", 0.6053, 0.3543, 0.4132], ["O", 0.6755, 0.906, 0.2584], ["O", 0.2793, 0.3962, 0.1348], ["O", 0.705, 0.2088, 0.0914], ["O", 0.0681, 0.0034, 0.0222], ["O", 0.159, 0.4248, 0.862], ["O", 0.4274, 0.6281, 0.0275], ["O", 0.1934, 0.6752, 0.7446], ["La", 0.6485, 0.3156, 0.675], ["O", 0.3261, 0.7174, 0.5467], ["O", 0.4659, 0.9907, 0.5724], ["La", 0.5103, 0.5152, 0.1836], ["O", 0.3246, 0.1162, 0.3294], ["O", 0.9066, 0.564, 0.0162], ["O", 0.2378, 0.0353, 0.8533], ["Si", 0.2953, 0.7547, 0.6826], ["O", 0.7213, 0.3884, 0.4843], ["O", 0.9889, 0.4909, 0.4851], ["Si", 0.4733, 0.2472, 0.8714], ["O", 0.9247, 0.025, 0.5993]]}, "run_times": ["r²SCAN and HSE06 on the channel's crystal in our DFT code (4 atoms): 11 s on 16 vCPUs (Intel Xeon).", "melt, quench and vibrations of the glass with PET-MAD, 6 runs (100 atoms): 1,531 to 2,599 s each on 4 vCPUs (AMD EPYC).", "r²SCAN relaxation of the glass in our DFT code, 6 runs (100 atoms): 172 to 604 s each on 16 vCPUs (AMD EPYC, Intel Xeon).", "levels of the glass in our DFT code, once with HSE06 and twice with dielectric-dependent PBE0, 6 runs (100 atoms): 292 to 605 s each on 16 vCPUs (AMD EPYC, Intel Xeon).", "melt and quench of the insulator on the channel with PET-MAD, 10 runs (285 atoms): 724 to 1,860 s each on 16 vCPUs (AMD EPYC, Intel Xeon).", "r²SCAN relaxation of the stack in our DFT code, 10 runs (375 atoms): 488 to 1,026 s each on 16 vCPUs (AMD EPYC, Intel Xeon)."]}